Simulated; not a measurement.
{"formula": "Sc2ZnGa2", "space_group": "C2/m", "property": "Bader charges", "method": {"name": "r²SCAN, with Bader's analysis of the density", "program": "our DFT code", "known_error": "In our tests on over 100 crystals, our DFT code's and VASP's mean charges of an element differed by 0.01 e in the median, and by about 0.3 e at most, in perchlorates, where our DFT code's match a calculation with all the electrons."}, "notes": ["Sites are numbered by element in the order of the structure's list, and are given only where an element's atoms differ by 0.05 e or more.", "A Bader charge is not an oxidation state: in a salt it's usually smaller, and in an alloy it also counts how the atoms share the space.", "Our own script averages the atoms' charges, and gives any maximum of the density on a bond between two like atoms of a non-metal or metalloid to those atoms.", "Electrons between the atoms, as in an electride, count as an atom's unless the density has a maximum there."], "caution": "The crystal's structure or ground state is in some doubt; see the notes after the results.", "structure": {"cell": {"a": 10.117, "b": 4.168, "c": 9.779, "beta": 117.11}, "sites": [["Sc", "4i", 0.0098, 0, 0.327], ["Sc", "4i", 0.1797, 0, 0.0953], ["Zn", "4i", 0.2781, 0, 0.6559], ["Ga", "4i", 0.3613, 0, 0.43], ["Ga", "4i", 0.4727, 0, 0.1156]], "relaxed_in": "r²SCAN", "starting_structure": "a calculated one from the Alexandria database"}, "values": {"mean_charges_e": {"Sc": 1.49, "Zn": -0.6, "Ga": -1.19}, "charges_of_unlike_sites_e": {"Ga1": -0.8, "Ga2": -1.57}, "mean_basin_volumes_Å3": {"Sc": 12.6, "Zn": 18.6, "Ga": 24.0}}, "ground_state": {"method": "r²SCAN", "program": "our DFT code", "energy_above_hull_meV_per_atom": 32, "magnetic_order": "ferromagnetic", "kind_of_order_is_decided_in_this_method": false}, "notes_on_the_results": {"notes": ["The remaining notes are on the crystal's structure and ground state.", "The magnetic order is undecided, since the lowest states are too close to rank with confidence. DFT often gives a metal weak moments that the real one lacks, so this one's may not be real."]}, "run_times": {"this_property": ["Our DFT code, r²SCAN single point with Bader charges (10 atoms, 576 k-points, spin-polarised): 67 s on 16 vCPUs (AMD EPYC)."]}}